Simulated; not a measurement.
{"formula": "ScNbO4", "space_group": "I4_1/a", "property": "electronic permittivity and Born charges", "method": {"name": "HSE06 perturbation theory, with the ions held, on the structure from r²SCAN", "program": "dft", "known_error": "In our tests of HSE06 on 19 crystals without moments, the electronic permittivity was typically 2% from the measured one, and at worst 35% too low."}, "notes": ["The indices and the reflectance, at normal incidence, hold well below the gap and above the vibrations, and the polarisability is by Clausius and Mossotti's relation. A single permittivity is a mean over directions, and the single index and the reflectance follow from the mean electronic permittivity. The principal indices are listed lowest first, and the birefringence is their spread.", "Tensors have x along a and y in the plane of a and b, and a Born tensor is that of the atom at its site's listed position, with a row for each direction of the field.", "The structure's stability wasn't tested in HSE06.", "The remaining notes are on the crystal's structure and ground state.", "In a wide-gap oxide of Ti, V, Nb, Ta, Mo or W, the gap in r²SCAN is typically 0 to 15% below the measured edge of absorption, by our tests."], "structure": {"origin_choice": 2, "cell": {"a": 4.997, "c": 10.503}, "sites": [["Sc", "4a", 0, 0.25, 0.125], ["Nb", "4b", 0, 0.25, 0.625], ["O", "16f", 0.2002, 0.0056, 0.2838]], "relaxed_in": "r²SCAN", "starting_structure": "a guess, made by putting other elements into another crystal's structure, and relaxing or resizing it with learned potentials"}, "values": {"electronic_permittivity": 4.79, "refractive_index": 2.19, "principal_refractive_indices": [2.117, 2.224, 2.224], "birefringence": 0.107, "reflectance_below_the_gap": 0.139, "electronic_polarisability_Å3_per_formula_unit": 8.74, "electronic_permittivity_tensor": [[4.95, 0, 0], [0, 4.95, 0], [0, 0, 4.48]], "born_charges_e": [{"site": "Sc", "mean": 4.3, "tensor": [[4.55, 0.25, 0], [-0.25, 4.55, 0], [0, 0, 3.8]]}, {"site": "Nb", "mean": 5.89, "tensor": [[6.12, -0.29, 0], [0.29, 6.12, 0], [0, 0, 5.45]]}, {"site": "O", "mean": -2.55, "tensor": [[-2.54, -0.94, 0.57], [-0.97, -2.79, 0.56], [0.43, 0.67, -2.31]]}]}, "ground_state": {"method": "r²SCAN", "program": "dft", "energy_above_hull_meV_per_atom": 30, "magnetic_order": "none"}, "notes_on_the_results": {"notes": ["The remaining notes are on the crystal's structure and ground state.", "The crystal lies 30 meV per atom above another structure of this formula, one from the Materials Project in space group P2/c."]}, "run_times": {"this_property": ["HSE06 single point (12 atoms, 16 k-points): 6 s on 16 vCPUs (AMD EPYC).", "HSE06 DFPT permittivity and Born charges with their ground state (12 atoms, 16 k-points, further k-points of its own for the field's response): 20 s on 16 vCPUs (AMD EPYC).", "Together these used 6.9 vCPU-minutes."]}}